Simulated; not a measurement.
{"formula": "BaNiGa3", "space_group": "I4mm", "property": "electric field gradients and quadrupole couplings", "method": {"name": "r²SCAN", "program": "our DFT code", "known_error": "In our tests on 74 crystals, 83 quadrupole couplings of various elements lay typically 10% from the measured ones, and within 25% four times in five, though small ones can be far off."}, "notes": ["The gradients are for atoms at rest. Vzz is the tensor's principal value of largest size. A coupling is the size of eQVzz/h, for the isotope's tabulated quadrupole moment Q (Stone, IAEA, INDC(NDS)-0833, 2021). A site's number counts its element's sites in the structure's order.", "The gradient at Ni is less sure than the known error says. In our repeats of gradients over 0.3 × 10²¹ V/m² that passed our other checks, our DFT code's and VASP's sizes differed by over a quarter at 17 of 48 sites of Ni and 12 of 44 of Ir, against 4% of all others."], "caution": "Some of these results are doubtful; see the notes after them.", "values": {"sites": {"Ba": {"Vzz_1e21_V_per_m2": 5.02, "asymmetry": 0.0, "isotope": "137Ba", "quadrupole_coupling_size_MHz": 28.6, "highest_NQR_line_MHz": 14.3}, "Ni": {"Vzz_1e21_V_per_m2": -0.6, "asymmetry": 0.0, "isotope": "61Ni", "quadrupole_coupling_size_MHz": 2.36, "highest_NQR_line_MHz": 1.18}, "Ga1": {"Vzz_1e21_V_per_m2": -1.53, "asymmetry": 0.0, "Vzz_axis": "along c (towards a neighbouring Ni)", "isotope": "69Ga", "quadrupole_coupling_size_MHz": 6.32, "highest_NQR_line_MHz": 3.16}, "Ga2": {"Vzz_1e21_V_per_m2": 5.7, "asymmetry": 0.13, "Vzz_axis": "at right angles to c", "isotope": "69Ga", "quadrupole_coupling_size_MHz": 23.6, "highest_NQR_line_MHz": 11.8}}}, "structure": {"cell": {"a": 4.425, "c": 10.57}, "sites": [["Ba", "2a", 0, 0, 0], ["Ni", "2a", 0, 0, 0.3641], ["Ga", "2a", 0, 0, 0.6036], ["Ga", "4b", 0, 0.5, 0.2576]], "relaxed_in": "r²SCAN", "starting_structure": "a calculated one from the Alexandria database"}, "ground_state": {"method": "r²SCAN", "program": "our DFT code", "energy_above_hull_meV_per_atom": 119, "magnetic_order": "none"}, "notes_on_the_results": {"notes": ["By Löwdin's projections, Ga1's p orbital along the axis of Vzz holds 0.73 electrons, and the two across it 0.68 each on average; Ga2's p orbital along the axis of Vzz holds 0.59 electrons, and the two across it 0.73 each on average. These counts move charge from anions to cations, so they compare only between sites with like neighbours, and to about 0.03 electron. In our tests an imbalance of under 0.2 electron followed the gradient poorly.", "At Ba and Ni, a coarser mesh of k-points may change the gradient by up to a quarter, or by 0.04 × 10²¹ V/m² where it is small."]}, "run_times": {"this_property": ["Our DFT code, r²SCAN single point with electric field gradients, 2 runs (5 atoms): 58 s (1,944 k-points) and 2.4 min (4,000 k-points) on 4 vCPUs (Intel Xeon).", "Our DFT code, r²SCAN single point (5 atoms, 864 k-points): 45 s on 4 vCPUs (Intel Xeon).", "Together these used 17 vCPU-minutes."]}}